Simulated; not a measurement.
{"formula": "NiPt5Sb", "space_group": "P4/mmm", "property": "electric field gradients and quadrupole couplings", "method": {"name": "r²SCAN", "program": "our DFT code", "known_error": "These runs use our DFT code's usual PAW data, as the ground state did."}, "notes": ["The gradients are for atoms at rest. Vzz is the tensor's principal value of largest size. A coupling is the size of eQVzz/h, for the isotope's tabulated quadrupole moment Q (Stone, IAEA, INDC(NDS)-0833, 2021). A site's number counts its element's sites in the structure's order.", "Spin–orbit coupling is left out, which can move the gradients at and beside Pt and Sb. In our tests it moved some heavy elements' by next to nothing, and Bi's in Bi₂Se₃ by over half.", "The gradients are those of the magnetic state, whose order, uneven filling of the orbitals or slight distortion can give a site a gradient or an asymmetry that the structure's symmetry forbids. Where it makes a site's atoms differ, the largest is given. An NQR line leaves out the hyperfine field of that order, which would split it.", "The remaining notes are on the crystal's structure and ground state.", "r²SCAN can give a metal moments that are too large, or that the real one lacks, and can choose the wrong order."], "caution": "Some of these results are doubtful; see the notes after them.", "values": {"sites": {"Ni": {"Vzz_1e21_V_per_m2": -3.68, "asymmetry": 0.47, "isotope": "61Ni", "quadrupole_coupling_size_MHz": 14.4, "highest_NQR_line_MHz": 7.47}, "Pt1": {"Vzz_1e21_V_per_m2": -8.59, "asymmetry": 0.02, "Vzz_axis": "along c"}, "Pt2": {"Vzz_1e21_V_per_m2": 10.0, "asymmetry": 0.43, "Vzz_axis": "along c"}, "Sb": {"Vzz_1e21_V_per_m2": -6.89, "asymmetry": 0.05, "isotope": "121Sb", "quadrupole_coupling_size_MHz": 90.4, "highest_NQR_line_MHz": 27.1}}}, "structure": {"cell": {"a": 3.876, "c": 7.691}, "sites": [["Ni", "1a", 0, 0, 0], ["Pt", "1c", 0.5, 0.5, 0], ["Pt", "4i", 0, 0.5, 0.2551], ["Sb", "1d", 0.5, 0.5, 0.5]], "relaxed_in": "r²SCAN", "starting_structure": "a calculated one from the Alexandria database"}, "ground_state": {"method": "r²SCAN", "program": "our DFT code", "energy_above_hull_meV_per_atom": 27, "magnetic_order": "antiferromagnetic"}, "notes_on_the_results": {"notes": ["The gradient at Pt1 and Pt2 is what is left of large parts that cancel.", "The gradient at Ni is less sure than the known error says. In our repeats of gradients over 0.3 × 10²¹ V/m² that passed our other checks, our DFT code's and VASP's sizes differed by over a quarter at 17 of 48 sites of Ni, against 4% of the sites of most other elements.", "At Ni and Sb, a coarser mesh of k-points may change the gradient by up to a quarter, or by 0.04 × 10²¹ V/m² where it is small.", "We haven't compared a gradient at Pt1 and Pt2 with measurement, so the known error doesn't cover it."]}, "run_times": {"this_property": ["Our DFT code, r²SCAN single point with electric field gradients (14 atoms, 784 k-points, spin-polarised): 3.9 min on 16 vCPUs (Intel Xeon).", "Our DFT code, r²SCAN single point with electric field gradients on a coarser k-mesh as a check (14 atoms, 400 k-points, spin-polarised): 2.5 min on 16 vCPUs (Intel Xeon).", "Together these used 1.7 vCPU-hours."]}}